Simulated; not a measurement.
{"formula": "Ti2V4Al3", "space_group": "C2/m", "property": "Bader charges", "method": {"name": "r²SCAN, with Bader's analysis of the density", "program": "our DFT code", "known_error": "In our tests on over 100 crystals, our DFT code's and VASP's mean charges of an element differed by 0.01 e in the median, and by about 0.3 e at most, in perchlorates, where our DFT code's match a calculation with all the electrons."}, "notes": ["Sites are numbered by element in the order of the structure's list, and are given only where an element's atoms differ by 0.05 e or more.", "A Bader charge is not an oxidation state: in a salt it's usually smaller, and in an alloy it also counts how the atoms share the space.", "Our own script averages the atoms' charges, and gives any maximum of the density on a bond between two like atoms of a non-metal or metalloid to those atoms.", "Electrons between the atoms, as in an electride, count as an atom's unless the density has a maximum there.", "The remaining notes are on the crystal's structure and ground state.", "r²SCAN can give a metal moments that are too large, or that the real one lacks, and can choose the wrong order.", "r²SCAN's large moments on V made several metals' volumes over 5% too large in our tests."], "caution": "The crystal's structure or ground state is in some doubt; see the notes after the results.", "values": {"mean_charges_e": {"Ti": 0.82, "V": 0.01, "Al": -0.55}, "charges_of_unlike_sites_e": {"Al1": -0.68, "Al2": -0.49}, "mean_basin_volumes_Å3": {"Ti": 12.4, "V": 15.0, "Al": 17.3}}, "structure": {"cell": {"a": 9.295, "b": 4.348, "c": 8.067, "beta": 122.84}, "sites": [["Ti", "4i", 0.3254, 0, 0.7771], ["V", "4i", -0.0002, 0, 0.6622], ["V", "4i", 0.3417, 0, 0.1148], ["Al", "2a", 0, 0, 0], ["Al", "4i", 0.3428, 0, 0.4501]], "relaxed_in": "r²SCAN", "starting_structure": "a calculated one from the Alexandria database"}, "ground_state": {"method": "r²SCAN", "program": "our DFT code", "energy_above_hull_meV_per_atom": 90, "magnetic_order": "antiferromagnetic"}, "notes_on_the_results": {"notes": ["The remaining notes are on the crystal's structure and ground state.", "The crystal's relaxation moved far from the starting structure."]}, "run_times": {"this_property": ["Our DFT code, r²SCAN single point with Bader charges (18 atoms, 324 k-points, spin-polarised): 67 s on 16 vCPUs (Intel Xeon)."]}}